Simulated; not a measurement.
{"formula": "MgH2P2O6·4H2O", "space_group": "P-1", "property": "lattice thermal conductivity", "of": {"temperature_K": 600}, "method": {"name": "the phonons' Boltzmann equation with three-phonon, four-phonon and isotope scattering, and wave-like tunnelling between branches, on forces from r²SCAN+rVV10", "program": "The DFT code, phono3py 4.13 and FourPhonon 1.3, with our own scripts for the force constants", "known_error": "In our tests near 300 K, some in PBEsol, crystals that were too anharmonic for this method or had imaginary modes came out at 0.3 to 4 times the measured value."}, "notes": ["An element's sites are numbered in the order in which the structure lists them.", "Wavevectors q are in the reciprocal axes of the conventional cell.", "The remaining notes are on the crystal's structure and ground state.", "The gap in r²SCAN+rVV10 is typically 20 to 30% too narrow, by our tests."], "caution": "Some of these results are doubtful; see the notes after them.", "values": {"conductivity_W_per_m_K": null}, "structure": {"cell": {"a": 5.077, "b": 6.478, "c": 7.066, "alpha": 112.04, "beta": 98.59, "gamma": 98.15}, "sites": [["Mg", "1a", 0, 0, 0], ["H", "2i", 0.2303, 0.3314, 0.8964], ["H", "2i", 0.2431, 0.4455, 0.1408], ["H", "2i", 0.3136, 0.8692, 0.261], ["H", "2i", 0.372, 0.2892, 0.5696], ["H", "2i", 0.5178, 0.0316, 0.2027], ["P", "2i", 0.0612, 0.6728, 0.5095], ["O", "2i", 0.1381, 0.8358, 0.7358], ["O", "2i", 0.1983, 0.2881, 0.6182], ["O", "2i", 0.2272, 0.3018, 0.021], ["O", "2i", 0.2799, 0.6751, 0.3857], ["O", "2i", 0.3249, 0.9709, 0.1886]], "relaxed_in": "r²SCAN+rVV10", "starting_structure": "a measured one from the Crystallography Open Database"}, "ground_state": {"method": "r²SCAN+rVV10", "program": "dft", "energy_above_hull_meV_per_atom": 37, "magnetic_order": "none"}, "notes_on_the_results": {"notes": ["The conductivity isn't settled, since at 600 K the calculated widths of its phonons are on average 59.2% of their frequencies, counting none as over 100%, and we trust this perturbation theory only up to 8%. Without four-phonon scattering, whose calculated rates are unsure once they are so high, the mean width would be 9.4%. The fitted force constants give no imaginary phonon.", "Much of the heat would pass by tunnelling between modes, which this method overestimates in a crystal of weakly bound layers, chains or molecules. The solution itself came to 2.32 W/(m K), as a mean over directions. That and the figures below may be far off, and count as no values. In our tests, crystals that were too anharmonic mostly came out at 0.4 to 0.9 times their measured conductivities, but CuI at 4 times. The force constants were fitted to the forces in 142 randomly displaced supercells, with Born charges found by perturbation theory with r²SCAN.", "By direction, the solution came to 2.21 W/(m K) along a, 2.05 along b and 2.96 along c, and its principal values are 1.74, 2.08 and 3.13. The lowest lies 30° from b. The lowest isn't settled, since much of it is tunnelling between modes, which this method overestimates across weakly bound layers or chains. The middle principal value, 2.08, may be too high, since 93% of it is tunnelling between modes, which this method overestimates across weakly bound chains or molecules.", "The heat capacity is 3.26 MJ/(m³ K). In displacements as large as classical thermal motion's, the cubic forces are 26% of the harmonic ones. The strongest bonds set that figure, which says little of a loosely held atom. Over all the modes, most of which carry little heat, the phonons' widths are on average 59.2% of their frequencies, and would be 9.4% without four-phonon scattering. Four-phonon collisions make 75% of the scattering of those that carry the heat.", "Half of the heat is carried by phonons below 81 cm⁻¹, and nine tenths below 887, in a spectrum that reaches 3673 and whose widest gap runs from 1661 to 3182. Half is carried by free paths of over 0.29 nm, in modes that hold 2.0% of the heat capacity. Half is carried by phonons that are faster than 2.5 km/s, and half by those that live longer than 0.13 ps. These medians follow whichever modes still carry the heat, so more scattering can raise them.", "By frequency, in steps of 200 cm⁻¹ from zero, the shares of the heat are 70, 18, 1, 0, 1 and 6%, with 3% above 1200. By branch, counted from the lowest at each wavevector, the first 6 carry 23, 20, 9, 3, 1 and 2%, and the other 63 together 42%.", "These are the 8 modes with the largest shares of the heat on this mesh of 245 wavevectors, each with its number of equivalent wavevectors, its frequency, speed and lifetime, and their joint share: branch 1 at q = (1/7, −1/7, 0), ×2, 29 cm⁻¹, 3.9 km/s, 1.1 ps, 3.5%; branch 1 at q = (0, 0, 1/5), ×2, 26 cm⁻¹, 3.4 km/s, 1.2 ps, 3.0%; branch 2 at q = (0, 0, 1/5), ×2, 36 cm⁻¹, 3.9 km/s, 0.64 ps, 2.1%; branch 2 at q = (1/7, 0, 0), ×2, 27 cm⁻¹, 2.9 km/s, 1.1 ps, 1.9%; branch 3 at q = (0, 1/7, 0), ×2, 45 cm⁻¹, 6.2 km/s, 0.28 ps, 1.9%; branch 1 at q = (0, 1/7, 0), ×2, 16 cm⁻¹, 2.2 km/s, 2.0 ps, 1.8%; branch 2 at q = (0, 1/7, 0), ×2, 26 cm⁻¹, 4.2 km/s, 0.58 ps, 1.8%; branch 3 at q = (1/7, −1/7, 0), ×2, 58 cm⁻¹, 5.5 km/s, 0.28 ps, 1.7%. The modes nearest Γ also stand for the longer waves that the mesh misses, so their shares, and those of the lowest frequencies, depend on the mesh. The four-phonon rates are sampled at random, so the lifetime and share of a mode that is scattered mostly that way can be far off.", "It would be 32% higher without four-phonon scattering, the same with one isotope of each element, and the same by relaxation times. Tunnelling between modes gives 94% of it, or 2.2 W/(m K), which is left out of the shares of the heat above. In grains of 100 nm, whose walls scatter every phonon, it is 2.31 W/(m K), or 100% as much. That includes 2.2 W/(m K) of tunnelling, which was calculated again with the walls' scattering added to the modes' widths. Of the heat in those grains, tunnelling aside, half is carried below 83 cm⁻¹ and nine tenths below 889, and the lowest three branches carry 52%. Tunnelling isn't calculated again for the mean values without four-phonon scattering and with one isotope of each element, but is held at 2.2 W/(m K).", "By the fitted force constants, the lowest optical mode at Γ is 77 cm⁻¹, with 84% of its kinetic energy on O (23% on O2 and 20% on O5) and 13% on P; and the lowest mode of the waves that double the cell, at q = (0, 1/2, 1/2), is 32 cm⁻¹, moving the atoms mostly along a, with 63% of its kinetic energy on O (15% on O1 and 14% on O3), 23% on P and 11% on Mg. Under 40 cm⁻¹ the fit can be off by tens of cm⁻¹, and can hide a weak instability. A mode can be low because its atoms are heavy, so these shares needn't show which atom is held most loosely.", "At 600 K its phonons are strongly damped. Heat then also shifts their frequencies, which is left out, and can change the value by a third or more. The widths and the four-phonon share may be too high, and the conductivity too low, since the crystal has stiff bonds, with phonons up to 3673 cm⁻¹, and where such bonds swing, as in a molecular ion, this method can overstate four-phonon scattering. Hydrogen's zero-point motion is large, and its effect on the force constants is left out. In our test, r²SCAN gave LiH 1.5 times its measured conductivity, and NaH 3 times a pressed pellet's.", "A separate calculation of its harmonic spectrum, by frozen waves, found no imaginary mode at its own wavevectors."]}, "run_times": {"this_property": ["Drawing of randomly displaced supercells: 4 s on 4 vCPUs (AMD EPYC).", "r²SCAN+rVV10 single point, 146 runs: from 6 s (92 atoms, 4 k-points) to 14 s (115 atoms, 6 k-points) on 16 vCPUs (AMD EPYC), summing to 21 min.", "r²SCAN DFPT permittivity and Born charges with their ground state (23 atoms, 45 k-points, further k-points of its own for the field's response): 13 s on 16 vCPUs (AMD EPYC).", "phono3py and FourPhonon, phonon Boltzmann transport with three-phonon scattering and randomly sampled four-phonon processes, after a fit of force constants to given forces (23 atoms, 245 three-phonon q-points): 24 min on 16 vCPUs (AMD EPYC).", "Together these used 12 vCPU-hours."]}}